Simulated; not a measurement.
{"formula": "RuO2", "space_group": "P4_2/mnm", "property": "relaxed structure and ground state", "method": {"name": "PBE", "program": "VASP 6.6.1", "in_general": "The crystal is relaxed with density functional theory in VASP, a plane-wave PAW code, using PBE, a GGA functional, with spin. DFT starts from a learned potential's guess (PET-MAD or PET-OMat) where that lies near the starting structure, and from the starting structure too where the guess goes far. A few collinear magnetic orders are tried wherever a moment survives, and the relaxation keeps the starting symmetry unless such an order lowers it. All this is at 0 K, for perfectly ordered crystals, without zero-point energy, spin–orbit coupling, a Hubbard U or long-range dispersion forces. VASP gives the energies, forces and stresses, and our own optimiser moves the atoms and the cell, with the stress corrected for the finite cutoff."}, "values": {"volume_Å3_per_atom": 10.64, "density_g_per_cm3": 6.92, "formation_energy_eV_per_atom": -1.025, "band_gap_eV": 0.0, "magnetic_order": "none"}, "structure": {"cell": {"a": 4.524, "c": 3.12}, "sites": [["Ru", "2a", 0, 0, 0], ["O", "4f", 0.3057, 0.3057, 0]], "relaxed_in": "PBE", "starting_structure": "a measured one from the Crystallography Open Database", "before_relaxation": {"space_group": "P4_2/mnm", "cell": {"a": 4.492, "c": 3.107}, "sites": [["Ru", "2a", 0, 0, 0], ["O", "4f", 0.3058, 0.3058, 0]]}}, "measured": ["Measured at an unlisted temperature: a = 4.492 Å and c = 3.107 Å (Baur and Khan, Acta Crystallographica B, 1971; COD 9007541). The relaxed volume is 1.9% larger. In the measured cell, the relaxed fractional coordinates put every atom within 0.01 Å of its measured place."], "notes_on_the_results": {"notes": ["Relaxed RuO₂: space group P4_2/mnm, 6 atoms in the primitive cell, 10.64 Å³ per atom, 6.92 g/cm³", "Neighbours: Ru has 6 O (2 at 1.96 and 4 at 1.99 Å) [RuO₆ octahedron, angles 77 to 103°]. O has 3 Ru (1 at 1.96 and 2 at 1.99 Å). The shortest Ru–Ru distance is 3.12 Å.", "Formation energy: −1.025 eV per atom, from hcp Ru (space group P6_3/mmc) and O₂ molecules.", "Magnetism: no moments. No lower state came from starting with parallel or opposed spins.", "Band gap (PBE): none, so it is a metal. The density of states at the Fermi level, averaged over about 0.1 eV, is 0.59 per eV per atom."]}, "run_times": {"this_calculation": ["VASP, PBE single point, 9 runs: from 19 s (6 atoms, 72 k-points, spin-polarised, light settings) to 92 s (12 atoms, 96 k-points, spin-polarised, light settings) on 16 vCPUs, summing to 6.8 min.", "The learned potential PET-OMat, finite-difference Hessian to precondition DFT's relaxation, 2 runs (6 atoms): 9 to 12 s each on 4 vCPUs (AMD EPYC).", "VASP, PBE relaxation, 2 runs (6 atoms): 59 s (686 k-points, 2 steps) and 62 s (300 k-points, 3 steps) on 16 vCPUs (AMD EPYC).", "VASP, PBE single point with band energies (6 atoms, 648 k-points, bands at 183 k-points): 37 s on 16 vCPUs (AMD EPYC).", "Together these used 2.5 vCPU-hours."]}}